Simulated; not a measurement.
{"formula": "Bi2Se3", "space_group": "C2/m", "property": "band gap under pressure", "method": {"name": "r²SCAN+rVV10, from cells of slightly less and more volume with the shape and atoms relaxed, at 0 K", "program": "dft", "known_error": "In our tests of r²SCAN on nine mostly stiff crystals without moments, the gap's dE/d ln V was on average 1.0 eV from the measured one and its dE/dP 7 meV per GPa, though a soft crystal's error per GPa can be many times that."}, "notes": ["Its molecules, chains or layers are only weakly bound to one another, so the modulus, and any slope per GPa, is rough.", "The remaining notes are on the crystal's structure and ground state.", "The ground state's two gaps alone don't show whether spin–orbit coupling has inverted the bands.", "Without spin–orbit coupling, the gap in r²SCAN+rVV10 of a compound of Pb, Bi or Po can be far wider than the real one, as it is in PbTe and Bi₂Te₃.", "With spin–orbit coupling a gap in r²SCAN+rVV10 is usually too narrow, unless the bands are inverted, so it needn't be nearer the real one than the gap without."], "caution": "Some of these results are doubtful; see the notes after them.", "values": {"gap_slope_with_pressure_meV_per_GPa": -119, "gap_slope_with_log_volume_eV": 2.64, "least_direct_gap_slope_with_log_volume_eV": 3.07, "hydrostatic_bulk_modulus_GPa": 22.2}, "measured": ["Measured on Bi2Se3 (R-3m): bulk modulus 32.9 GPa (powder, equation-of-state fit).", "Measured on Bi2Se3 (rhombohedral tetradymite, R-3m): bulk modulus 53 GPa (300 K, high-pressure powder XRD)."], "structure": {"cell": {"a": 14.923, "b": 4.044, "c": 9.558, "beta": 93.79}, "sites": [["Bi", "4i", 0.0216, 0, 0.2916], ["Bi", "4i", 0.2331, 0, 0.6989], ["Se", "4i", 0.1705, 0, 0.1391], ["Se", "4i", 0.3597, 0, 0.5049], ["Se", "4i", 0.4323, 0, 0.1439]], "relaxed_in": "r²SCAN+rVV10", "starting_structure": "a calculated one from the Materials Cloud three-dimensional crystals database, as copied in the data set Massive Atomic Diversity"}, "ground_state": {"method": "r²SCAN+rVV10", "program": "dft", "energy_above_hull_meV_per_atom": 61, "band_gap_eV": 0.6, "band_gap_with_spin_orbit_eV": 0.37, "magnetic_order": "none"}, "notes_on_the_results": {"notes": ["With 2% less and more volume (steps of 0.02 in ln V), and the shape and atoms relaxed, the pressure changes by +0.49 and −0.40 GPa, which is a bulk modulus of 22.2 GPa. Each 1% of volume changes a by 0.21%, b by 0.12% and c by 0.69%, and the angles too.", "The r²SCAN+rVV10 gap changes by −51 meV when squeezed and by +55 meV when stretched, so dE/d ln V is 2.64 eV and dE/dP is −119.2 meV per GPa.", "The least direct gap changes by −61 meV when squeezed and by +62 meV when stretched, so its dE/d ln V is 3.07 eV and its dE/dP is −138.7 meV per GPa.", "In this method a strain lowers the structure's energy, so it is mechanically unstable, and these results are for it with its symmetry kept.", "Spin–orbit coupling may invert the bands, and these values, which leave it out, could then be far off.", "The remaining notes are on the crystal's structure and ground state.", "The crystal lies 61 meV per atom above another structure of this formula, a measured one (COD 9011965) in space group R-3m."]}, "run_times": {"this_property": ["r²SCAN+rVV10 relaxation in a fixed cell, 9 runs (10 atoms, 144 k-points): from 14 s (1 step) to 67 s (7 steps) on 16 vCPUs (AMD EPYC), summing to 6.3 min.", "r²SCAN+rVV10 single point with band energies, 3 runs (10 atoms, 96 k-points, bands at 63 k-points): 11 to 16 s each on 16 vCPUs, summing to 40 s.", "Together these used 1.8 vCPU-hours."]}}